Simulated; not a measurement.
{"formula": "ScF3", "space_group": "Pm-3m", "property": "electric field gradients and quadrupole couplings", "method": {"name": "r²SCAN", "program": "dft", "known_error": "In our tests on 74 crystals, 83 quadrupole couplings of various elements lay typically 10% from the measured ones, and within 25% four times in five, though small ones can be far off."}, "notes": ["The gradients are for atoms at rest. Vzz is the tensor's principal value of largest size.", "The remaining notes are on the crystal's structure and ground state.", "The gap of a halide in r²SCAN is typically 25 to 35% too narrow, by our tests."], "values": {"sites": {"Sc": {"Vzz_1e21_V_per_m2": 0.0}, "F": {"Vzz_1e21_V_per_m2": 5.85, "asymmetry": 0.0, "Vzz_axis": "along ⟨100⟩ (towards a neighbouring Sc)"}}}, "structure": {"cell": {"a": 4.03}, "sites": [["Sc", "1a", 0, 0, 0], ["F", "3d", 0.5, 0, 0]], "relaxed_in": "r²SCAN", "starting_structure": "a calculated one from the Materials Project"}, "ground_state": {"method": "r²SCAN", "program": "dft", "energy_above_hull_meV_per_atom": 0, "magnetic_order": "none"}, "notes_on_the_results": {"notes": ["Among the atoms of F, Vzz lies along 3 different directions.", "By Löwdin's projections, F's p orbital along the axis of Vzz holds 1.82 electrons, and the two across it 1.91 each on average. These counts move charge from anions to cations, so they compare only between sites with like neighbours, and to about 0.03 electron. In our tests an imbalance of under 0.2 electron followed the gradient poorly.", "The remaining notes are on the crystal's structure and ground state.", "The crystal's relaxation began in space group R32 with 4 atoms in the primitive cell, and ended within 0.03 Å of the higher symmetry of space group Pm-3m."]}, "run_times": {"this_property": ["r²SCAN single point with electric field gradients (4 atoms, 9×9×9 k-mesh): 3 s on 4 vCPUs (AMD EPYC).", "r²SCAN single point (4 atoms, 9×9×9 k-mesh): 2 s on 4 vCPUs (AMD EPYC).", "Together these used 20 vCPU-seconds."]}}